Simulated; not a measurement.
{"compound": "Ir(C15H23Si2)(cod)", "formula": "C23H35IrSi2", "g_per_mol": 559.9, "ligands_with_charges_guessed_from_their_bond_lengths": {"C15H23Si2": "C[Si](C)(C)c1cc([Si](C)(C)C)[c-]2ccccc12, bound by 5 C in the start", "cod": "C1CC=CCCC=C1, bound by 4 C in the start"}, "crystal": "This packing is hypothetical. The start is the measured structure of Co(C15H23Si2)(cod) (at 150 K, Hung-Low and Bradley, 2011, doi:10.1021/om200139x; COD 4064487), with its Co replaced by Ir. A real crystal of the compound, if there is one, may pack or join in another way, which would probably make it less volatile. As it's used here, it's in P2_1/c and is made of molecules, with 4 C23H35IrSi2 in a primitive cell.", "method": "Plane-wave PAW DFT in VASP 6.6.1, at 520 eV, without spin–orbit coupling. rev-vdW-DF2 relaxed the crystal, with its cell and in its starting symmetry unless a mode at Γ proved clearly unstable, and the free molecule. r²SCAN-D4, r²SCAN+rVV10 and, in all but the dearest crystals, PBE0-D4 are single points on those structures. The compound is taken to stay this crystal and to evaporate whole: melting, other crystal forms, the loss of a ligand and decomposition weren't calculated, so a value doesn't show that it can be sublimed. Each molecule is in a cube that keeps it over 9 Å from its images, with a dipole correction. The crystal's k-mesh is 2×2×1 for its energies, in a primitive cell of 8.4×13.4×19.7 Å, and repeats over at least 10.5 Å for its relaxation. PBE0's exact exchange is cut off at 7 Å in both phases. No larger or smaller molecule was tried in the vapour. Its vibrations weren't calculated, so it has no vapour pressure, and the crystal's stability is untested.", "known_errors": ["In a check against measurements, rev-vdW-DF2 met our marks for enthalpies and temperatures, but missed our mark for changes between like compounds. They're mostly halides, carbonyls, cyclopentadienyls and β-diketonates, with no amide or alkoxide. Some vibrations, single points and gases' shapes were redone after its first scores.", "On 69 measured crystals the enthalpy's mean error was 13% in rev-vdW-DF2, 13% in r²SCAN-D4, 19% in r²SCAN+rVV10 and 11% in PBE0-D4, with biases of +8%, +3%, +17% and +3%. Part of that is the measurements', as two of one compound differ by 13% on average, in the 39 that have several. In rev-vdW-DF2 the change between 92 like pairs was off by 14 kJ/mol (81% of its mean size), with the right sign in 40 of the 53 changes of 10 kJ/mol or more.", "On 29, the kelvins at which a measured pressure is reached were off by 8%, 12%, 8% and 12%, in that order of methods, and the pressures by a mean 1.0, 1.6, 1.0 and 1.7 powers of ten. For the 16 metal-organics, hypothetical packings included, log10 of the calculated pressure over the measured one averaged +1.2, +1.9, +0.1 and +2.4, and 9 M(acac)3's entropies of sublimation were 12 to 20% too high, which r²SCAN+rVV10's high enthalpies offset.", "Hypothetical packings were off by 24% in 25 enthalpies and 15% in 6 temperatures, in rev-vdW-DF2. The worst temperature, ZrBr4's, was off by -44%.", "A second DFT program, our DFT code, repeated 44 early crystals' static energies on the same structures. It differed by a mean 1.5% in r²SCAN+rVV10, but was always lower in rev-vdW-DF2: by 4 to 7% for compounds with carbon, and by up to 18% for halides.", "In small crystals, 680 eV (six tested) or finer grids (five) moved the static energies by 0.6% at most. Another 3 Å on the least vacuum and the mesh's least repeat (eleven) moved them by up to 0.3%, or 2% in SbI3. A larger cell for the vibrations moved six crystals' entropies by up to 1.6%, and their lowest optical modes by up to 7%, but in 39 whose first cell had forces of over 0.04 eV/Å it moved the entropy by up to 6%, and in 17 of those a low mode by 10 to 58%. ", "For a random 30 early molecules of over 35 atoms, a longer search of the gas's shapes, from another seed, gained at most 0.6 kJ/mol (0.3% of the static energy). "], "spin": {"net_unpaired_electrons": "0", "about": "No other spin of the crystal's own molecule was calculated."}, "sublimation": [{"change": "Ir(C15H23Si2)(cod), crystal → Ir(C15H23Si2)(cod), gas", "static_energy_kJ_per_mol": {"rev-vdW-DF2": 138.4, "r²SCAN-D4": 123.5, "r²SCAN+rVV10": 141.7, "PBE0-D4": 121.1, "range": "20.6 kJ/mol, 16% of their mean size"}, "enthalpy_at_298_K_kJ_per_mol_guessed_as_2RT_less": {"rev-vdW-DF2": 133.4, "r²SCAN-D4": 118.5, "r²SCAN+rVV10": 136.8, "PBE0-D4": 116.1, "range": "20.7 kJ/mol, 16% of their mean size"}}], "parts_of_the_first_static_energy_kJ_per_mol": {"parting_the_rigid_molecules_in_rev-vdW-DF2": 145.7, "their_relaxing_in_the_gas_in_rev-vdW-DF2": -7.4, "the_D4_term_of_r²SCAN-D4": 94.4, "the_D4_term_of_PBE0-D4": 150.0}, "in_rev-vdW-DF2": {"mean_bonds_Å": {"relaxed_crystal": {"Ir–C": 2.212}, "gas": {"Ir–C": 2.209}}, "crystal": {"density_g_per_cm3": 1.676, "short_contacts_between_molecules_Å": {"H···H": 2.07, "C···H": 2.72, "C···C": 3.43}, "space_group": "P2_1/c", "hall_symbol": "-P 2ybc", "cell_Å_and_degrees": [8.429, 13.383, 21.387, 90.0, 113.121, 90.0], "fractional_sites": "Ir 0.5560 0.8532 0.1785; Si 0.8588 0.8330 0.3539; Si 0.7087 0.6860 0.0762; C 0.8501 0.0879 0.1830; C 0.8153 0.0526 0.1158; C 0.8565 0.0236 0.2340; C 0.7876 0.9529 0.0995; C 0.2456 0.9550 0.0704; C 0.2613 0.9299 0.2181; C 0.1751 0.8508 0.0746; C 0.2698 0.8160 0.2290; C 0.7308 0.9340 0.3741; C 0.0956 0.8510 0.4075; C 0.7853 0.7079 0.3718; C 0.9121 0.6453 0.0662; C 0.6115 0.5726 0.0994; C 0.5531 0.7426 0.9946; C 0.4030 0.9793 0.1339; C 0.4133 0.9672 0.2024; C 0.3207 0.7811 0.1181; C 0.3624 0.7641 0.1898; C 0.7835 0.7494 0.2170; C 0.8255 0.9192 0.2194; C 0.7923 0.8831 0.1506; C 0.8241 0.8347 0.2620; C 0.7627 0.7767 0.1486; H 0.8731 0.1676 0.1939; H 0.8120 0.1064 0.0768; H 0.8852 0.0515 0.2854; H 0.7629 0.9268 0.0481; H 0.2883 0.9561 0.0278; H 0.1444 0.0132 0.0594; H 0.2624 0.9675 0.2641; H 0.1387 0.9518 0.1769; H 0.0741 0.8545 0.0952; H 0.1121 0.8193 0.0229; H 0.3420 0.7994 0.2836; H 0.1386 0.7843 0.2154; H 0.7628 0.9367 0.4293; H 0.5917 0.9188 0.3481; H 0.7553 0.0089 0.3585; H 0.1737 0.7905 0.3990; H 0.1219 0.8528 0.4623; H 0.1426 0.9218 0.3947; H 0.6451 0.6984 0.3434; H 0.8125 0.6999 0.4264; H 0.8506 0.6458 0.3576; H 0.9469 0.6968 0.0335; H 0.8963 0.5701 0.0434; H 0.0228 0.6426 0.1157; H 0.7064 0.5360 0.1449; H 0.5730 0.5172 0.0579; H 0.4971 0.5901 0.1101; H 0.4365 0.7696 0.0008; H 0.5135 0.6868 0.9533; H 0.6093 0.8063 0.9778; H 0.4865 0.0373 0.1264; H 0.5013 0.0186 0.2404; H 0.3425 0.7177 0.0900; H 0.4108 0.6891 0.2093; H 0.7712 0.6731 0.2327"}, "gas": {"Ir(C15H23Si2)(cod)": {"search": "The learned potential OrbMol-v2 relaxed 24 shaken starts, with any groups turned, and no other isomer tried. DFT relaxed the shape that it has in the crystal's start, and the potential's lowest. They ended within 0.3 kJ/mol. One ring was then turned halfway to its next atom and it was relaxed again, which gained under 0.3 kJ/mol, if anything.", "ligand_atoms_at_bonding_distance": "Ir has 9 C", "dipole_D": 0.24, "structure_Å": "Ir -0.419 0.187 0.230; Si 1.182 1.955 -2.525; Si 2.186 -1.776 1.975; C -1.017 -2.490 -2.727; C -0.744 -3.396 -1.657; C -0.479 -1.227 -2.751; C 0.069 -3.040 -0.608; C -2.756 -0.587 2.059; C -2.987 1.920 0.242; C -2.073 0.552 2.835; C -1.849 2.829 0.742; C -0.522 2.471 -3.139; C 2.282 1.592 -4.011; C 1.930 3.351 -1.510; C 3.389 -3.170 1.576; C 3.098 -0.391 2.864; C 0.806 -2.442 3.069; C -2.353 -0.581 0.595; C -2.445 0.581 -0.261; C -0.747 0.947 2.179; C -0.651 2.028 1.219; C 1.755 0.236 -0.169; C 0.372 -0.808 -1.680; C 0.653 -1.739 -0.587; C 1.086 0.435 -1.442; C 1.505 -1.085 0.374; H -1.665 -2.817 -3.543; H -1.188 -4.393 -1.683; H -0.688 -0.549 -3.581; H 0.278 -3.747 0.198; H -2.438 -1.554 2.485; H -3.858 -0.548 2.170; H -3.533 2.422 -0.572; H -3.730 1.748 1.039; H -2.730 1.436 2.901; H -1.888 0.239 3.875; H -1.509 3.475 -0.086; H -2.201 3.516 1.538; H -0.455 3.419 -3.697; H -1.216 2.614 -2.296; H -0.967 1.723 -3.815; H 3.302 1.321 -3.693; H 2.357 2.465 -4.680; H 1.885 0.750 -4.602; H 1.292 3.609 -0.650; H 2.045 4.256 -2.128; H 2.928 3.086 -1.124; H 2.889 -3.987 1.032; H 3.824 -3.595 2.494; H 4.215 -2.809 0.944; H 3.941 -0.014 2.263; H 3.508 -0.751 3.821; H 2.434 0.460 3.085; H 0.118 -1.637 3.367; H 1.220 -2.900 3.982; H 0.210 -3.210 2.551; H -2.457 -1.557 0.098; H -2.626 0.381 -1.325; H 0.133 0.800 2.817; H 0.286 2.602 1.232; H 2.401 0.976 0.305"}}}, "run_times": ["r²SCAN single point on a molecule, to choose its spin, in VASP (61 atoms): 74 s on 16 vCPUs (AMD EPYC).", "rev-vdW-DF2 relaxation of a crystal and its cell in VASP (244 atoms): 2,823 s on 32 vCPUs (Intel Xeon).", "single points on a crystal, up to r²SCAN+rVV10, in VASP (244 atoms): 701 s on 32 vCPUs (Intel Xeon).", "single points on a crystal, up to PBE0, in VASP (244 atoms): 3,750 s on 32 vCPUs (Intel Xeon).", "rev-vdW-DF2 single point on a molecule in its crystal's shape, in VASP (61 atoms): 174 s on 16 vCPUs (Intel Xeon).", "a search of a molecule's shapes, with the learned potential OrbMol-v2 (61 atoms): 192 s on 8 vCPUs (AMD EPYC).", "rev-vdW-DF2 relaxation of a molecule in VASP, 3 runs (61 atoms): 1,405 to 2,479 s each on 16 vCPUs (AMD EPYC).", "single points on a molecule, up to r²SCAN+rVV10, in VASP (61 atoms): 576 s on 16 vCPUs (AMD EPYC).", "single points on a molecule, up to PBE0, in VASP (61 atoms): 694 s on 16 vCPUs (AMD EPYC)."]}